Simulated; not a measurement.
{"formula": "BaMg2FeH8", "space_group": "P-3m1", "property": "phonon spectrum", "method": {"name": "harmonic phonons by finite displacements in r²SCAN", "program": "The DFT code for the forces and phonopy 4.13 for the interpolation, with our own scripts for the force constants and sums", "known_error": "In our tests of r²SCAN on insulators without moments, the highest optical frequency at Γ, without any longitudinal shift, was typically 1.3% from the measured one (91 crystals) and the entropy at 298 K 1.2% (62), with nine in ten within about 6 and 4%, but one soft polar mode was 30% too low."}, "notes": ["The force constants are from frozen waves at 8 distinct wavevectors, on a superlattice that is at least 13 Å across.", "The LO–TO splitting is from Born charges and ε∞ found by perturbation theory with r²SCAN.", "The sums over the modes are given whether or not the crystal survives to each temperature, and leave out anharmonicity and thermal expansion.", "An instability between the calculated wavevectors could be missed, as could a weak one to a uniform strain.", "The Debye temperature is that of a Debye spectrum with the same mean frequency, and can lie far from the usual one, which rests on the sound waves.", "The dispersion's lines are in the reciprocal axes of the conventional cell, and run from Γ up to the wave that doubles the primitive cell. A point with * is interpolated, which is least sure for the lowest branches, and can make a real mode imaginary. At ζ = 0 the longitudinal modes have their shift for that direction.", "The remaining notes are on the crystal's structure and ground state.", "The gap in r²SCAN is typically 20 to 30% too narrow, by our tests."], "structure": {"cell": {"a": 4.533, "c": 6.911}, "sites": [["Ba", "1a", 0, 0, 0], ["Mg", "2d", "1/3", "2/3", 0.389], ["Fe", "1b", 0, 0, 0.5], ["H", "2d", "1/3", "2/3", 0.1125], ["H", "6i", 0.1598, 0.8402, 0.6353]], "relaxed_in": "r²SCAN", "starting_structure": "a calculated one from the Materials Project"}, "values": {"has_imaginary_modes": false, "highest_frequency_cm-1": 1890, "optical_frequencies_at_gamma_cm-1": [103, 103, 138, 162, 223, 223, 243, 243, 256, 295, 481, 481, 707, 707, 738, 826, 826, 875, 875, 888, 888, 959, 990, 990, 1032, 1066, 1150, 1713, 1713, 1817, 1827, 1827, 1867], "frequencies_at_zone_boundary_cm-1": {"A": [64, 64, 82, 82, 114, 129, 163, 223, 223, 243, 243, 259, 332, 468, 468, 714, 714, 738, 820, 820, 877, 877, 890, 890, 960, 989, 989, 1032, 1150, 1176, 1716, 1716, 1826, 1826, 1838, 1866], "M": [78, 88, 102, 146, 176, 186, 200, 227, 264, 266, 287, 322, 374, 536, 599, 740, 748, 771, 778, 826, 856, 876, 888, 891, 931, 962, 975, 1014, 1076, 1094, 1709, 1716, 1812, 1827, 1831, 1890], "L": [79, 88, 102, 155, 177, 184, 202, 236, 264, 266, 284, 320, 372, 531, 592, 748, 758, 769, 779, 826, 853, 862, 878, 895, 932, 961, 970, 1009, 1082, 1094, 1711, 1720, 1814, 1826, 1830, 1889]}, "dispersion_cm-1": {"(ζ, 0, 0)": {"ζ = 0": [0, 0, 0, 103, 108, 138, 162, 223, 243, 243, 255, 295, 306, 481, 481, 707, 738, 826, 826, 828, 875, 876, 888, 893, 959, 990, 990, 1032, 1066, 1150, 1713, 1752, 1817, 1827, 1827, 1867], "ζ = 1/4": [63, 65, 89, 132, 135, 160, 206, 236, 256, 262, 283, 300, 321, 495, 536, 727, 749, 784, 808, 855, 862, 876, 882, 884, 944, 977, 984, 1022, 1076, 1119, 1711, 1748, 1782, 1830, 1853, 1873], "ζ = 1/2": [78, 88, 102, 146, 176, 186, 200, 227, 264, 266, 287, 322, 374, 536, 599, 740, 748, 771, 778, 826, 856, 876, 888, 891, 931, 962, 975, 1014, 1076, 1094, 1709, 1716, 1812, 1827, 1831, 1890]}, "(ζ, ζ, 0)": {"ζ = 0": [0, 0, 0, 103, 108, 138, 162, 223, 243, 243, 255, 295, 306, 481, 481, 707, 738, 826, 826, 828, 875, 876, 888, 893, 959, 990, 990, 1032, 1066, 1150, 1713, 1752, 1817, 1827, 1827, 1867], "ζ = 1/3*": [88, 94, 94, 153, 188, 199, 199, 242, 242, 281, 281, 314, 424, 558, 558, 726, 762, 769, 769, 846, 846, 884, 884, 899, 916, 968, 968, 1007, 1081, 1081, 1716, 1749, 1749, 1824, 1875, 1875], "ζ = 1/2": [78, 88, 102, 146, 176, 186, 200, 227, 264, 266, 287, 322, 374, 536, 599, 740, 748, 771, 778, 826, 856, 876, 888, 891, 931, 962, 975, 1014, 1076, 1094, 1709, 1716, 1812, 1827, 1831, 1890]}, "(0, 0, ζ)": {"ζ = 0": [0, 0, 0, 103, 103, 162, 176, 223, 223, 243, 243, 255, 332, 481, 481, 707, 707, 738, 826, 826, 875, 875, 888, 888, 959, 990, 990, 1032, 1150, 1177, 1713, 1713, 1827, 1827, 1837, 1867], "ζ = 1/4*": [39, 39, 65, 96, 96, 161, 162, 223, 223, 243, 243, 258, 332, 474, 474, 711, 711, 738, 823, 823, 876, 876, 889, 889, 960, 989, 989, 1032, 1150, 1176, 1715, 1715, 1826, 1826, 1837, 1866], "ζ = 1/2": [64, 64, 82, 82, 114, 129, 163, 223, 223, 243, 243, 259, 332, 468, 468, 714, 714, 738, 820, 820, 877, 877, 890, 890, 960, 989, 989, 1032, 1150, 1176, 1716, 1716, 1826, 1826, 1838, 1866]}}, "density_of_states": {"bin_width_cm-1": 100, "percent_of_modes": [8, 9, 14, 5, 2, 4, 0, 10, 15, 8, 7, 2, 0, 0, 0, 0, 0, 8, 9]}, "mean_frequency_cm-1": 777, "mean_frequency_by_element_cm-1": {"Ba": 92, "Mg": 243, "Fe": 271, "H": 1059}, "debye_temperature_of_the_mean_frequency_K": 1490, "widest_gap_cm-1": 532, "branch_groups": [{"branches": 13, "range_cm-1": [0, 427], "kinetic_energy_percent": {"Mg": 46, "Ba": 23, "Fe": 22}}, {"branches": 2, "range_cm-1": [468, 599], "kinetic_energy_percent": {"H": 99}}, {"branches": 9, "range_cm-1": [707, 899], "kinetic_energy_percent": {"H": 99}}, {"branches": 3, "range_cm-1": [916, 990], "kinetic_energy_percent": {"H": 99}}, {"branches": 1, "range_cm-1": [1000, 1032], "kinetic_energy_percent": {"H": 100}}, {"branches": 2, "range_cm-1": [1066, 1177], "kinetic_energy_percent": {"H": 98}}, {"branches": 6, "range_cm-1": [1709, 1890], "kinetic_energy_percent": {"H": 99}}], "zero_point_energy_meV_per_atom": 144.5, "vibrational_free_energy_meV_per_atom": {"50 K": 144, "100 K": 143, "200 K": 137, "298 K": 127, "600 K": 73, "1000 K": -43}, "vibrational_entropy_J_per_K_mol_atoms": {"50 K": 0.9, "100 K": 3.3, "200 K": 7.9, "298 K": 11.9, "600 K": 22.5, "1000 K": 32.8}, "isochoric_heat_capacity_J_per_K_mol_atoms": {"50 K": 2.0, "100 K": 4.9, "200 K": 8.7, "298 K": 11.8, "600 K": 18.2, "1000 K": 21.7}, "isochoric_specific_heat_at_298_K_J_per_g_K": 0.568, "mean_on_site_force_constant_N_per_m": {"Ba": 83, "Mg": 98, "Fe": 516, "H": 79}, "rms_displacement_along_one_axis_at_298_K_Å": {"Ba": 0.09, "Mg": 0.093, "Fe": 0.072, "H": 0.158}, "rms_displacement_along_one_axis_at_0_K_Å": {"Ba": 0.038, "Mg": 0.057, "Fe": 0.04, "H": 0.141}, "rms_displacement_by_axis_at_298_K_Å": {"Ba": {"c": 0.088, "perpendicular to c": 0.091}, "Mg": {"c": 0.093, "perpendicular to c": 0.093}, "Fe": {"c": 0.08, "perpendicular to c": 0.067}, "H": {"c": 0.15, "perpendicular to c": 0.162}}}, "ground_state": {"method": "r²SCAN", "program": "dft", "energy_above_hull_meV_per_atom": 0, "magnetic_order": "none"}, "notes_on_the_results": {"notes": ["The optical frequencies at Γ are without the shift of the longitudinal modes, which takes none above the highest.", "The zone's boundary is listed only where a wave doubles the cell. The softest mode there has 99% of its kinetic energy on Ba, and moves the atoms mostly perpendicular to c. Ba moves furthest."]}, "run_times": {"this_property": ["r²SCAN single point (12 atoms, 288 k-points): 10 s on 4 vCPUs (AMD EPYC).", "r²SCAN single point, 83 runs: from 6 s (12 atoms, 288 k-points) to 36 s (48 atoms, 72 k-points) on 16 vCPUs (AMD EPYC), summing to 27 min.", "r²SCAN DFPT permittivity and Born charges with their ground state (12 atoms, 144 k-points, further k-points of its own for the field's response): 9 s on 16 vCPUs (AMD EPYC).", "phonopy, phonon spectrum and thermal properties from given force constants (12 atoms): 10 s on 4 vCPUs (Intel Xeon).", "phonopy, phonon density of states from given force constants (12 atoms): 6 s on 4 vCPUs (Intel Xeon).", "phonopy, phonon dispersion from given force constants (12 atoms): 1 s on 4 vCPUs (Intel Xeon).", "Together these used 7.4 vCPU-hours."]}}